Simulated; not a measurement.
{"series": "Permittivity and gap: anatase TiO₂ with 1 N for O in 8 formula units, made neutral, in the lowest arrangement found, stress-free", "what_changes": "what makes it neutral", "about": "These values are gathered from the members' own records, and the series may have further members that aren't given here. A pair of members is compared in the methods that have both. The methods disagree on it if two put it in opposite orders, each by more than any stated margin, and it's otherwise too close to tell if one is within that margin. Signs are counted likewise. A percentage is null where the mean size is within the margin. Agreement between methods doesn't show that they're right.", "quantities": [{"quantity": "1000 over the mean static permittivity", "methods_and_checks": ["DFT in VASP at 0 K, in small ordered cells, from structures that the learned potential PET-MAD proposed. Each functional has its own relaxations. A ferroelectric cell's permittivity is that of one frozen domain. So a dopant or strain that makes it more polar can lower it here, and yet raise it at room temperature, by bringing the Curie point nearer. No such permittivity has a check against measurements. Of the checks against measurements that bear on such cells, r²SCAN+rVV10 passed 1 and missed 3, as the members' records say. It missed the check of changes with doping and alloying. A doped cell is one arrangement in one shape of cell, either of which can decide the sign of a change."], "members": [{"member": "1 F for O", "note": "By formal charges, its ions' shifts give a polarisation in µC/cm² of 3.7 in r²SCAN+rVV10, 3.9 in PBEsol and 3.8 in the LDA.", "r²SCAN+rVV10": 21.5, "PBEsol": 19.3, "LDA": 23.2}, {"member": "1 interstitial H", "note": "By formal charges, its ions' shifts give a polarisation in µC/cm² of 3.8 in r²SCAN+rVV10, 3.9 in PBEsol and 3.2 in the LDA.", "r²SCAN+rVV10": 21.1, "PBEsol": 19.7, "LDA": 23.2}], "agreement": {"margin": 0.4, "all methods": {"on_each_member's_sign": {"agree": 2, "disagree": 0}, "on_each_pair's_order": {"agree": 0, "disagree": 0, "too_close_to_tell": 1}}, "PBEsol against r²SCAN+rVV10": {"on_each_member's_sign": {"agree": 2, "disagree": 0}, "on_each_pair's_order": {"agree": 0, "disagree": 0, "too_close_to_tell": 1}, "mean_difference": -1.8, "mean_absolute_difference_as_percent_of_the_mean_size": 8.5, "mean_absolute_difference_in_changes_between_members_as_percent_of_their_mean_size": null}, "LDA against r²SCAN+rVV10": {"on_each_member's_sign": {"agree": 2, "disagree": 0}, "on_each_pair's_order": {"agree": 0, "disagree": 0, "too_close_to_tell": 1}, "mean_difference": 1.9, "mean_absolute_difference_as_percent_of_the_mean_size": 8.9, "mean_absolute_difference_in_changes_between_members_as_percent_of_their_mean_size": null}}}, {"quantity": "the permittivity between fields of ±1 MV/cm along the most polarisable axis", "methods_and_checks": ["DFT in VASP at 0 K, in small ordered cells, from structures that the learned potential PET-MAD proposed. Each functional has its own relaxations. Of the checks against measurements that bear on such cells, r²SCAN+rVV10 passed none and missed 1, as the members' records say. A doped cell is one arrangement in one shape of cell, either of which can decide the sign of a change."], "members": [{"member": "1 F for O", "r²SCAN+rVV10": 60.1, "PBEsol": 68.0, "LDA": 54.2}, {"member": "1 interstitial H", "r²SCAN+rVV10": 60.5, "PBEsol": 65.1, "LDA": 53.1}], "agreement": {"margin": 1.6, "all methods": {"on_each_member's_sign": {"agree": 2, "disagree": 0}, "on_each_pair's_order": {"agree": 0, "disagree": 0, "too_close_to_tell": 1}}, "PBEsol against r²SCAN+rVV10": {"on_each_member's_sign": {"agree": 2, "disagree": 0}, "on_each_pair's_order": {"agree": 0, "disagree": 0, "too_close_to_tell": 1}, "mean_difference": 6.25, "mean_absolute_difference_as_percent_of_the_mean_size": 10.4, "mean_absolute_difference_in_changes_between_members_as_percent_of_their_mean_size": null}, "LDA against r²SCAN+rVV10": {"on_each_member's_sign": {"agree": 2, "disagree": 0}, "on_each_pair's_order": {"agree": 0, "disagree": 0, "too_close_to_tell": 1}, "mean_difference": -6.65, "mean_absolute_difference_as_percent_of_the_mean_size": 11.0, "mean_absolute_difference_in_changes_between_members_as_percent_of_their_mean_size": null}}}, {"quantity": "the gap, in eV", "methods_and_checks": ["DFT in VASP at 0 K, in small ordered cells, from structures that the learned potential PET-MAD proposed. Each functional has its own relaxations, but for the hybrids and any G₀W₀, which are on the r²SCAN+rVV10 structures. Of the checks against measurements that bear on such cells, HSE06 passed 1 and missed none, as the members' records say. A doped cell is one arrangement in one shape of cell, either of which can decide the sign of a change."], "members": [{"member": "1 F for O", "r²SCAN+rVV10": 1.85, "PBEsol": 1.51, "LDA": 1.45, "HSE06": 2.81, "dielectric-dependent hybrid": 2.72}, {"member": "1 interstitial H", "r²SCAN+rVV10": 2.34, "PBEsol": 1.95, "LDA": 1.92, "HSE06": 3.41, "dielectric-dependent hybrid": 3.23}], "agreement": {"margin": 0.02, "all methods": {"on_each_member's_sign": {"agree": 2, "disagree": 0}, "on_each_pair's_order": {"agree": 1, "disagree": 0}}, "PBEsol against r²SCAN+rVV10": {"on_each_member's_sign": {"agree": 2, "disagree": 0}, "on_each_pair's_order": {"agree": 1, "disagree": 0}, "mean_difference": -0.365, "mean_absolute_difference_as_percent_of_the_mean_size": 17.4, "mean_absolute_difference_in_changes_between_members_as_percent_of_their_mean_size": 10.2}, "LDA against r²SCAN+rVV10": {"on_each_member's_sign": {"agree": 2, "disagree": 0}, "on_each_pair's_order": {"agree": 1, "disagree": 0}, "mean_difference": -0.41, "mean_absolute_difference_as_percent_of_the_mean_size": 19.6, "mean_absolute_difference_in_changes_between_members_as_percent_of_their_mean_size": 4.1}, "HSE06 against r²SCAN+rVV10": {"on_each_member's_sign": {"agree": 2, "disagree": 0}, "on_each_pair's_order": {"agree": 1, "disagree": 0}, "mean_difference": 1.02, "mean_absolute_difference_as_percent_of_the_mean_size": 48.4, "mean_absolute_difference_in_changes_between_members_as_percent_of_their_mean_size": 22.4}, "dielectric-dependent hybrid against r²SCAN+rVV10": {"on_each_member's_sign": {"agree": 2, "disagree": 0}, "on_each_pair's_order": {"agree": 1, "disagree": 0}, "mean_difference": 0.88, "mean_absolute_difference_as_percent_of_the_mean_size": 42.0, "mean_absolute_difference_in_changes_between_members_as_percent_of_their_mean_size": 4.1}}}]}